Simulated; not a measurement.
{"formula": "ScRuGe", "space_group": "P-62m", "property": "phonon-limited electrical resistivity", "method": {"name": "Harmonic phonons and their coupling to the electrons by linear response in r²SCAN, without spin–orbit coupling, and then the Boltzmann equation, whose result our own script scales to the converged plasma energy", "program": "dft", "known_error": "In our tests it gave 0.35 to 1.6 times the measured resistivities of 37 compounds, and typically 0.85 times."}, "notes": ["The mesh of phonons stands for a supercell 14 Å wide. The electrons' smearing of 0.4 eV, with which the phonons were calculated, can hide a weak charge-density wave. For the sums over the Fermi surface, the phonons and their coupling were interpolated onto a much denser mesh.", "The resistivity that is given without an axis is the inverse of the conductivity's mean over directions, the mean free path is a mean too, and the plasma energy a root mean square.", "In our tests on 20 superconductors, λ in r²SCAN was typically 1.5 times the value inferred from experiment."], "caution": "Some of these results are doubtful; see the notes after them.", "structure": {"cell": {"a": 6.959, "c": 3.456}, "sites": [["Sc", "3f", 0.4006, 0, 0], ["Ru", "3g", 0.7476, 0, 0.5], ["Ge", "1a", 0, 0, 0], ["Ge", "2d", "1/3", "2/3", 0.5]], "relaxed_in": "r²SCAN", "starting_structure": "a calculated one from the Materials Project"}, "values": {"resistivity_300K_microohm_cm": 77, "resistivity_by_axis_300K_microohm_cm": {"a": 1100, "c": 27}, "resistivity_rise_300K_percent_per_K": 0.36, "resistivity_77K_microohm_cm": 13, "resistivity_of_8nm_wire_along_best_of_three_axes_300K_microohm_cm": 30, "current_weighted_mean_free_path_300K_nm": 3.8, "drude_lifetime_300K_fs": 7.7, "electronic_thermal_conductivity_by_wiedemann_franz_300K_W_per_m_K": 9.5, "plasma_energy_eV": 2.9, "plasma_energy_by_axis_eV": {"a": 0.65, "c": 4.9}, "root_mean_square_fermi_speed_1e6_m_per_s": 0.41, "states_of_both_spins_at_fermi_level_per_eV_per_atom": 0.31, "electron_phonon_coupling_lambda": 0.36, "transport_electron_phonon_coupling": 0.59, "phonon_energy_below_which_half_of_the_transport_coupling_lies_meV": 14, "phonon_energy_below_which_half_of_the_resistivity_at_77K_lies_meV": 12}, "ground_state": {"method": "r²SCAN", "program": "dft", "energy_above_hull_meV_per_atom": 0, "magnetic_order": "none"}, "notes_on_the_results": {"notes": ["The density of states is averaged over much less than 0.1 eV, and a mean over that range differs from it.", "In μΩ cm, the resistivity is 1207 times the transport coupling, λ_tr, over the square of the plasma energy in eV, times 0.96 for how fully 300 K excites the phonons, and times 0.92 for the rest: the current favours the states that scatter least, and the bands change within kT of the Fermi level. The rise with temperature and the value at 77 K are by Ziman's formula, which at 77 K lay 10 to 80% above the full Boltzmann equation in our tests.", "The wire is a square one along c, the best of three directions at right angles, whose walls scatter every electron diffusely. Wires in other directions may differ: in our two tests on cubic metals, they gave up to 7% more in NiAl, and about twice as much in ReO₃.", "The mean free path isn't scaled to the converged plasma energy, and its convergence with the mesh for the Fermi surface wasn't checked. With an eighth of the points on the mesh for the Fermi surface, the resistivity comes out 1% lower, and changes by up to 3% along single directions, and the wire's differs by 2%. The density of states on the mesh for the Fermi surface is 3% below the converged one, so λ is probably about as much too low. The figure that is given for the states at the Fermi level is the converged one, and not the mesh's. The phonons' own mesh wasn't refined."]}, "run_times": {"this_property": ["r²SCAN single point, 2 runs (9 atoms): 9 s (112 k-points) and 25 s (686 k-points) on 4 vCPUs (Intel Xeon).", "r²SCAN relaxation (9 atoms, 297 k-points, 2 steps): 20 s on 4 vCPUs (Intel Xeon).", "r²SCAN DFPT electron–phonon coupling with its ground state, Boltzmann resistivity and Eliashberg equations (9 atoms, 128 k-points, 16-point q-mesh, 3,456-point fine k- and q-mesh): 5.9 min on 60 vCPUs (Intel Xeon).", "Together these used 5.9 vCPU-hours."]}}